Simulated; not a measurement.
{"formula": "Y3Fe5O12", "space_group": "Ia-3d", "property": "the elastic constants, and the bulk, shear and Young's moduli", "method": {"name": "small strains, starting from the crystal as relaxed in revPBE+D3", "program": "our DFT code", "run_in": "revPBE+D3", "as_run": ["Our DFT code strained the relaxed crystal, in revPBE+D3."], "in_general": "The cell is strained slightly along each independent direction, its atoms are relaxed, and the elastic constants are read from the stresses, in the ground state's own method and magnetic order. The moduli are Hill's means for a dense polycrystal at 0 K. They say how a perfect crystal gives at first, and nothing of when it yields or breaks. Our DFT code, VASP or ABINIT gives the forces and stresses, and our own scripts fit the constants to them. Outside our DFT code they also relax the atoms, and they correct VASP's stress for its cutoff."}, "notes": ["Our DFT code strained the relaxed crystal, in revPBE+D3."], "values": {"bulk_modulus_in_GPa": 148, "shear_modulus_in_GPa": 66, "Young's_modulus_in_GPa": 172}, "structure": {"cell": {"a": 12.365}, "sites": [["Y", "24c", 0.125, 0, 0.25], ["Fe", "16a", 0, 0, 0], ["Fe", "24d", 0.375, 0, 0.25], ["O", "96h", 0.0275, 0.0573, 0.6504]], "relaxed_in": "revPBE+D3", "starting_structure": "a measured one from the Crystallography Open Database"}, "notes_on_the_results": {"notes": ["Elastic constants in GPa (atoms relaxed under strains of about 1%): C₁₁ = 237, C₁₂ = 104, C₄₄ = 65.9.", "A polycrystal, by Hill's mean: bulk modulus 148 GPa, shear modulus 66.0 GPa, Young's modulus 172 GPa, Poisson's ratio 0.31."]}, "run_times": {"this_calculation": ["Our DFT code, revPBE+D3 relaxation in a fixed cell for the elastic constants, 3 runs (80 atoms, 4×4×4 k-mesh, spin-polarised): from 88 s (1 step) to 18 min (6 steps) on 16 vCPUs (AMD EPYC), summing to 37 min."]}}